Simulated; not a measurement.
{"formula": "AgGaTe2", "space_group": "P-4m2", "property": "electronic permittivity and Born charges", "method": {"name": "HSE06 perturbation theory, with the ions held, on the structure from r²SCAN+rVV10", "program": "dft", "known_error": "In our tests of HSE06 on 19 crystals without moments, the electronic permittivity was typically 2% from the measured one, and at worst 35% too low."}, "notes": ["The indices and the reflectance, at normal incidence, hold well below the gap and above the vibrations, and the polarisability is by Clausius and Mossotti's relation. A single permittivity is a mean over directions, and the single index and the reflectance follow from the mean electronic permittivity. The principal indices are listed lowest first, and the birefringence is their spread.", "Tensors have x along a and y in the plane of a and b, and a Born tensor is that of the atom at its site's listed position, with a row for each direction of the field.", "The structure's stability wasn't tested in HSE06.", "The remaining notes are on the crystal's structure and ground state.", "r²SCAN+rVV10 puts Cu's and Ag's filled d levels too high, so such a compound's gap is typically 0.6 to 1.1 eV too narrow, and can close."], "caution": "Some of these results are doubtful; see the notes after them.", "values": {"electronic_permittivity": 9.25, "refractive_index": 3.04, "principal_refractive_indices": [3.037, 3.037, 3.049], "birefringence": 0.012, "reflectance_below_the_gap": 0.255, "electronic_polarisability_Å3_per_formula_unit": 21.1, "electronic_permittivity_tensor": [[9.22, 0, 0], [0, 9.22, 0], [0, 0, 9.3]], "born_charges_e": [{"site": "Ag", "mean": 1.08, "tensor": [[1.0, 0, 0], [0, 1.0, 0], [0, 0, 1.24]]}, {"site": "Ga", "mean": 2.64, "tensor": [[2.93, 0, 0], [0, 2.93, 0], [0, 0, 2.05]]}, {"site": "Te", "mean": -1.86, "tensor": [[-2.8, 0, 0], [0, -1.13, 0], [0, 0, -1.64]]}]}, "measured": ["Measured on AgGaTe2 (chalcopyrite, I-42d): electronic permittivity 11 (along c).", "Measured on AgGaTe2 (chalcopyrite, I-42d): electronic permittivity 11.86 (in the basal plane).", "Measured on AgGaTe2 (I-42d): electronic permittivity 11.86 (in the basal plane, 300 K).", "Measured on AgGaTe2 (chalcopyrite, I-42d): refractive index 3.3.", "Measured on AgGaTe2 (I-42d): refractive index 3 (infrared refractive index).", "Measured on AgGaTe2 (I-42d): size of the birefringence 0.038 (at 1300 nm).", "Measured on AgGaTe2 (I-42d): size of the birefringence 0.017 (at 15000 nm)."], "structure": {"cell": {"a": 4.306, "c": 6.51}, "sites": [["Ag", "1a", 0, 0, 0], ["Ga", "1c", 0.5, 0.5, 0.5], ["Te", "2g", 0, 0.5, 0.262]], "relaxed_in": "r²SCAN+rVV10", "starting_structure": "a calculated one from the Materials Project"}, "ground_state": {"method": "r²SCAN+rVV10", "program": "dft", "energy_above_hull_meV_per_atom": 32, "magnetic_order": "none"}, "notes_on_the_results": {"notes": ["The field's first k-mesh was too coarse, so HSE06's response is from a finer one.", "Where the gap without exact exchange is narrow or closed, as it is here, HSE06's electronic permittivity can be far off.", "Spin–orbit coupling closes the gap in r²SCAN+rVV10, so these values, which leave it out, may be far off.", "The remaining notes are on the crystal's structure and ground state.", "The crystal lies 32 meV per atom above another structure of this formula, a measured one (COD 1509354) in space group I-42d."]}, "run_times": {"this_property": ["HSE06 single point (4 atoms, 64 k-points): 13 s on 16 vCPUs (AMD EPYC).", "HSE06 DFPT permittivity and Born charges with their ground state (4 atoms, 64 k-points): 3.4 min on 16 vCPUs (AMD EPYC).", "HSE06 DFPT permittivity and Born charges with their ground state (4 atoms, 256 k-points, 1,152-point non-uniform k-mesh for the field's response in a reduced basis, 3×3×3 k-mesh for the exact exchange in that response): 9.8 min on 32 vCPUs (AMD EPYC).", "Together these used 6.2 vCPU-hours."]}}